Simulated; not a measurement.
{"formula": "Ta4W3Cr", "space_group": "P4/mmm", "property": "magnetic moments under pressure", "method": {"name": "r²SCAN, from cells of slightly less and more volume with the shape and atoms relaxed, at 0 K", "program": "dft", "known_error": "In our tests of r²SCAN on three strongly magnetic metals, the net moment's fall with pressure was within 12% of the measured one in two of them, but three times too small in YFe₂, and in 29 crystals whose d ln m/d ln V was 1 or more, another meta-GGA found no magnetic order in half, and typically differed by a factor of two in the rest."}, "notes": ["The values leave out spin–orbit coupling.", "The remaining notes are on the crystal's structure and ground state.", "r²SCAN puts the magnetic metals Cr, Fe and Co too low in energy beside many of their compounds, so one that has been made can seem unstable, most of all where that element is among its competing phases.", "r²SCAN can give a metal moments that are too large, or that the real one lacks, and can choose the wrong order."], "values": {"log_moment_slope_with_log_volume": 9.11, "hydrostatic_bulk_modulus_GPa": 232}, "structure": {"cell": {"a": 3.199, "c": 12.789}, "sites": [["Ta", "2g", 0, 0, 0.1273], ["Ta", "2g", 0, 0, 0.381], ["W", "1c", 0.5, 0.5, 0], ["W", "2h", 0.5, 0.5, 0.2544], ["Cr", "1d", 0.5, 0.5, 0.5]], "relaxed_in": "r²SCAN", "starting_structure": "a calculated one from the Alexandria database"}, "ground_state": {"method": "r²SCAN", "program": "dft", "energy_above_hull_meV_per_atom": 46, "magnetic_order": "ferromagnetic"}, "notes_on_the_results": {"notes": ["With 2% less and more volume (steps of 0.02 in ln V), and the shape and atoms relaxed, in the same magnetic order, the pressure changes by +4.86 and −4.44 GPa, which is a bulk modulus of 232 GPa. Each 1% of volume changes a by 0.34% and c by 0.31%.", "The integral of the spin density's size, which is 0.20 μB per atom, changes by −18.03% when squeezed and by +18.40% when stretched, so d ln m/d ln V is 9.11. The net moment changes by −0.116 and +0.111 μB per formula unit."]}, "run_times": {"this_property": ["r²SCAN relaxation in a fixed cell, 5 runs (8 atoms, 676 k-points, spin-polarised): from 18 s (3 steps) to 26 s (4 steps) on 16 vCPUs, summing to 1.9 min."]}}